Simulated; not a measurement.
{"formula": "Rb3Mo10O30", "space_group": "C2/m", "property": "electric field gradients and quadrupole couplings", "method": {"name": "r²SCAN+U (U = 2.7 eV on Mo)", "program": "dft", "known_error": "In our tests on 74 crystals, none a known magnet or with a U, 83 quadrupole couplings lay typically 10% from the measured ones, but small ones can be far off, and in four salts with nearly degenerate d orbitals Fe's Mössbauer splittings were mostly 1.6 to 3 times too large."}, "notes": ["The gradients are for atoms at rest. Vzz is the tensor's principal value of largest size. A coupling is the size of eQVzz/h, for the isotope's tabulated quadrupole moment Q (Stone, IAEA, INDC(NDS)-0833, 2021). A site's number counts its element's sites in the structure's order.", "The gradients are those of the magnetic state, whose order, uneven filling of the orbitals or slight distortion can give a site a gradient or an asymmetry that the structure's symmetry forbids. Where it makes a site's atoms differ, the largest is given. An NQR line leaves out the hyperfine field of that order, which would split it.", "The remaining notes are on the crystal's structure and ground state.", "r²SCAN+U can choose the wrong magnetic order, or give one to a crystal that really has none."], "caution": "Some of these results are doubtful; see the notes after them.", "values": {"sites": {"Rb1": {"Vzz_1e21_V_per_m2": 3.8, "asymmetry": 0.89, "Vzz_axis": "at 65° to its shortest bond (to O)", "isotope": "87Rb", "quadrupole_coupling_size_MHz": 12.3, "highest_NQR_line_MHz": 6.88}, "Rb2": {"Vzz_1e21_V_per_m2": -3.01, "asymmetry": 0.49, "Vzz_axis": "at 20° to its shortest bond (to O)", "isotope": "87Rb", "quadrupole_coupling_size_MHz": 9.71, "highest_NQR_line_MHz": 5.05}, "Mo1": {"Vzz_1e21_V_per_m2": 5.04, "asymmetry": 0.73, "isotope": "95Mo", "quadrupole_coupling_size_MHz": 2.68, "highest_NQR_line_MHz": 0.741}, "Mo2": {"Vzz_1e21_V_per_m2": -11.3, "asymmetry": 0.96, "isotope": "95Mo", "quadrupole_coupling_size_MHz": 6.01, "highest_NQR_line_MHz": 1.6}, "Mo3": {"Vzz_1e21_V_per_m2": 14.9, "asymmetry": 0.08, "isotope": "95Mo", "quadrupole_coupling_size_MHz": 7.92, "highest_NQR_line_MHz": 2.37}, "O1": {"Vzz_1e21_V_per_m2": 4.1, "asymmetry": 0.36, "isotope": "17O", "quadrupole_coupling_size_MHz": 2.54, "highest_NQR_line_MHz": 0.744}, "O2": {"Vzz_1e21_V_per_m2": -5.42, "asymmetry": 0.06, "isotope": "17O", "quadrupole_coupling_size_MHz": 3.35, "highest_NQR_line_MHz": 1.0}, "O3": {"Vzz_1e21_V_per_m2": 4.81, "asymmetry": 0.36, "isotope": "17O", "quadrupole_coupling_size_MHz": 2.98, "highest_NQR_line_MHz": 0.873}, "O4": {"Vzz_1e21_V_per_m2": 4.54, "asymmetry": 0.07, "isotope": "17O", "quadrupole_coupling_size_MHz": 2.81, "highest_NQR_line_MHz": 0.842}, "O5": {"Vzz_1e21_V_per_m2": 4.02, "asymmetry": 0.21, "isotope": "17O", "quadrupole_coupling_size_MHz": 2.49, "highest_NQR_line_MHz": 0.74}, "O6": {"Vzz_1e21_V_per_m2": 5.55, "asymmetry": 0.52, "isotope": "17O", "quadrupole_coupling_size_MHz": 3.44, "highest_NQR_line_MHz": 0.983}, "O7": {"Vzz_1e21_V_per_m2": 4.92, "asymmetry": 0.9, "isotope": "17O", "quadrupole_coupling_size_MHz": 3.04, "highest_NQR_line_MHz": 0.819}, "O8": {"Vzz_1e21_V_per_m2": 5.14, "asymmetry": 0.13, "isotope": "17O", "quadrupole_coupling_size_MHz": 3.18, "highest_NQR_line_MHz": 0.952}, "O9": {"Vzz_1e21_V_per_m2": -1.78, "asymmetry": 0.23, "isotope": "17O", "quadrupole_coupling_size_MHz": 1.1, "highest_NQR_line_MHz": 0.327}, "O10": {"Vzz_1e21_V_per_m2": -2.16, "asymmetry": 0.95, "isotope": "17O", "quadrupole_coupling_size_MHz": 1.34, "highest_NQR_line_MHz": 0.357}, "O11": {"Vzz_1e21_V_per_m2": -3.85, "asymmetry": 0.77, "isotope": "17O", "quadrupole_coupling_size_MHz": 2.38, "highest_NQR_line_MHz": 0.656}}}, "structure": {"cell": {"a": 18.964, "b": 7.554, "c": 10.252, "beta": 120.13}, "sites": [["Rb", "2a", 0, 0, 0], ["Rb", "4i", 0.3196, 0, 0.7792], ["Mo", "4i", 0.2768, 0, 0.3265], ["Mo", "8j", 0.0769, 0.2434, 0.4583], ["Mo", "8j", 0.1395, 0.2507, 0.844], ["O", "4e", 0.25, 0.25, 0], ["O", "4i", 0.0765, 0, 0.492], ["O", "4i", 0.1423, 0, 0.8267], ["O", "4i", 0.1855, 0, 0.1621], ["O", "4i", 0.2524, 0, 0.4657], ["O", "4i", 0.3436, 0, 0.189], ["O", "4i", 0.4118, 0, 0.5079], ["O", "8j", 0.0399, 0.2571, 0.6447], ["O", "8j", 0.0917, 0.2801, 0.9435], ["O", "8j", 0.095, 0.237, 0.313], ["O", "8j", 0.1832, 0.2589, 0.6596]], "relaxed_in": "r²SCAN+U (U = 2.7 eV on Mo)", "starting_structure": "a calculated one from the Materials Project"}, "ground_state": {"method": "r²SCAN+U", "program": "dft", "energy_above_hull_meV_per_atom": 3, "magnetic_order": "ferromagnetic"}, "notes_on_the_results": {"notes": ["At Mo1, Mo2, Mo3, O1, O2, O3, O4, O5, O6, O7, O8, O9, O10 and O11, a coarser mesh of k-points may change the gradient by up to a quarter, or by 0.04 × 10²¹ V/m² where it is small.", "Where the asymmetry is near 1, Vzz's sign and axis say little.", "The remaining notes are on the crystal's structure and ground state.", "The electrons with a U may settle in several states, and this is the lowest that a search found in this cell.", "The crystal comes out as a metal with its U, which suits insulators: a U favours moments, and an order of charges or orbitals that would open a gap can be missed."]}, "run_times": {"this_property": ["r²SCAN+U single point with electric field gradients, 2 runs (43 atoms, spin-polarised): 93 s (96 k-points) and 2.4 min (160 k-points) on 16 vCPUs (AMD EPYC)."]}}